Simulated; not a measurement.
{"formula": "Ba6Zn7F26", "space_group": "C2/m", "property": "effective masses", "method": {"name": "r²SCAN without spin–orbit coupling or phonons, as the bare bands' conductivity masses, averaged over each edge's carriers at 300 K", "program": "The DFT code and BoltzTraP2 26.3.1", "known_error": "We have no test on bands as narrow as its holes', whose masses depend strongly on the functional, and whose real carriers often hop as small polarons, while in our tests the electrons' masses of 12 semiconductors were 8% off HSE06's."}, "notes": ["A carrier's mass is the harmonic mean over directions.", "The distance to the next band is the least at one k-point, among the states within 0.1 eV of the edge.", "Values are capped at 50 mₑ. A heavier mass is only rough, and the interpolation's noise can make it far too light.", "Coordinates of k are in the reciprocal axes of the conventional cell.", "The remaining notes are on the crystal's structure and ground state.", "The gap of a halide in r²SCAN is typically 25 to 35% too narrow, by our tests."], "values": {"electron_mass_mₑ": 0.55, "electron_masses_by_direction_mₑ": {"along b": 0.53, "at 20° from the normal to the bc plane": 0.56, "at 20° from c": 0.57}, "electron_density_of_states_mass_mₑ": 0.54, "effective_density_of_conduction_states_at_300_K_per_cm3": 1e+19, "conduction_bottom_at": "Γ", "distance_to_the_next_conduction_band_eV": 1.27, "hole_mass_mₑ": 8.1, "hole_masses_by_direction_mₑ": {"along b": 3.1, "along c": 24, "normal to the bc plane": "over 50"}, "hole_density_of_states_mass_mₑ": 8.5, "effective_density_of_valence_states_at_300_K_per_cm3": 6.2e+20, "valence_top_at": "zone-boundary point k = (0.5, 0.5, −0.5)", "distance_to_the_next_valence_band_eV": 0.02}, "structure": {"cell": {"a": 19.324, "b": 5.913, "c": 12.292, "beta": 128.49}, "sites": [["Ba", "4i", 0.1415, 0, 0.4029], ["Ba", "4i", 0.1582, 0, 0.8991], ["Ba", "4i", 0.3542, 0, 0.8469], ["Zn", "2a", 0, 0, 0], ["Zn", "4h", 0, 0.2436, 0.5], ["Zn", "4i", 0.278, 0, 0.2896], ["Zn", "4i", 0.4842, 0, 0.2199], ["F", "4i", 0.0921, 0, 0.5773], ["F", "4i", 0.1276, 0, 0.1588], ["F", "4i", 0.3553, 0, 0.08], ["F", "4i", 0.388, 0, 0.6704], ["F", "4i", 0.4109, 0, 0.4222], ["F", "8j", 0.0131, 0.2332, 0.6767], ["F", "8j", 0.0203, 0.2496, 0.9087], ["F", "8j", 0.2429, 0.2625, 0.6184], ["F", "8j", 0.2453, 0.2695, 0.8491]], "relaxed_in": "r²SCAN", "starting_structure": "a measured one from the Crystallography Open Database"}, "ground_state": {"method": "r²SCAN", "program": "dft", "energy_above_hull_meV_per_atom": 0, "magnetic_order": "none"}, "notes_on_the_results": {"notes": ["Holes, whose edge lies at the zone-boundary point k = (0.5, 0.5, −0.5): 3.07 mₑ along b, 24.1 along c and 260 normal to the bc plane, with a harmonic mean of 8.08. Their density-of-states mass, with all bands and valleys, is 8.47 mₑ. At the edge's own wavevector, the next band lies 0.28 eV lower. Among the states within 0.1 eV of the edge, that vertical distance falls to about 0.02 eV."]}, "run_times": {"this_property": ["r²SCAN single point with band energies, 6 runs (39 atoms, 24 k-points): from 9 s (bands at 1 k-point) to 72 s (bands at 263 k-points) on 16 vCPUs (AMD EPYC), summing to 4.7 min.", "BoltzTraP2, band interpolation and Boltzmann transport (39 atoms, 6 bands, 408 irreducible k-points): 7 s on 4 vCPUs (AMD EPYC).", "Together these used 76 vCPU-minutes."]}}